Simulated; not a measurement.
{"formula": "Sc3NiIr", "space_group": "Pmmn", "property": "plasma frequency and Fermi velocity", "method": {"name": "r²SCAN", "program": "The DFT code and BoltzTraP2 26.3.1", "known_error": "In our tests on 28 metals, its plasma frequencies missed the measured ones by 13% in the median and were mostly too high, most of all in the magnets Fe and FeSn, at 1.7 and 2.6 times the measured."}, "notes": ["BoltzTraP2 interpolated the bands from 1284 irreducible k-points. The sums over the Fermi surface are at 300 K, without spin–orbit coupling. The plasma frequency is Drude's, unscreened. All electrons are taken to have one mean free path λ, which isn't calculated. Correlations that make electrons heavier are left out."], "structure": {"origin_choice": 2, "cell": {"a": 4.281, "b": 7.735, "c": 5.56}, "sites": [["Sc", "2a", 0.25, 0.25, 0.2492], ["Sc", "4e", 0.25, 0.0463, 0.7443], ["Ni", "2b", 0.25, 0.75, 0.0174], ["Ir", "2b", 0.25, 0.75, 0.4584]], "relaxed_in": "r²SCAN", "starting_structure": "a calculated one from the Alexandria database"}, "values": {"plasma_frequency_eV": 3.2, "rms_fermi_velocity_1e5_m_per_s": 2.7, "resistivity_times_mean_free_path_1e-16_ohm_m2": 14.1, "lowest_plasma_frequency_eV": 2.59, "highest_plasma_frequency_eV": 3.71, "resistivity_times_mean_free_path_along_best_axis_1e-16_ohm_m2": 11.6, "resistivity_times_mean_free_path_along_worst_axis_1e-16_ohm_m2": 19.8}, "ground_state": {"method": "r²SCAN", "program": "dft", "energy_above_hull_meV_per_atom": 82, "magnetic_order": "none"}, "notes_on_the_results": {"notes": ["The plasma frequency is 3.71 eV along a, 3.21 along c and 2.59 along b, with a root mean square of 3.20. On their own k-mesh, these sums have 0.99 states per eV and atom at the Fermi level.", "The resistivity times λ is 11.6 × 10⁻¹⁶ Ω m² along a, 13.3 along c and 19.8 along b, with a harmonic mean of 14.1."]}, "run_times": {"this_property": ["r²SCAN single point with band energies, 8 runs (10 atoms, 315 k-points): from 8 s (bands at 192 k-points) to 30 s (bands at 498 k-points) on 16 vCPUs, summing to 2.3 min.", "BoltzTraP2, band interpolation and Boltzmann transport, 4 runs (10 atoms, 8 bands): from 3 s (84 irreducible k-points) to 9 s (1,284 irreducible k-points) on 4 vCPUs (Intel Xeon), summing to 19 s.", "Together these used 38 vCPU-minutes."]}}